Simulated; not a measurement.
{"formula": "Rb2InSb2", "space_group": "C2/m", "property": "relaxed structure and formation energy", "method": {"name": "r²SCAN+rVV10", "program": "dft"}, "notes": ["A learned potential took the relaxation's first steps, and DFT finished it. No distortion of lower symmetry was looked for, except any that an order of spins or orbitals brings, so the crystal may be unstable against one.", "The values with spin–orbit coupling rest on a further run, with no atom moved. All the others leave it out.", "The hull is built from a list of measured and predicted phases of these elements, in the same method. Most of those were relaxed by a learned potential and then loosely by DFT, which in a few left the potential's cell as it was.", "A label such as Rb1 counts that element's sites, in the structure's order.", "The formation energy is relative to bcc Rb, fcc In and rhombohedral Sb.", "Our list of phases has no other structure of this formula, so none was compared."], "caution": "Some of these results are doubtful; see the notes after them.", "values": {"formation_energy_eV_per_atom": -0.488, "energy_above_hull_meV_per_atom": 45, "cohesive_energy_eV_per_atom": 2.47, "band_gap_eV": 0.0, "states_at_fermi_level_per_eV_per_atom": 0.28, "unenhanced_sommerfeld_coefficient_mJ_per_K2_per_mol_of_atoms": 0.67, "density_g_per_cm3": 4.71, "volume_Å3_per_atom": 37.31, "magnetic_order": "none", "formation_energy_with_spin_orbit_eV_per_atom": -0.492, "band_gap_with_spin_orbit_eV": 0.0, "states_at_fermi_level_with_spin_orbit_per_eV_per_atom": 0.25, "dimensions_of_bonding": 3, "is_polar": false, "nearest_neighbours_Å": {"In–Sb": 2.91, "Sb–Sb": 2.91, "Rb–Sb": 3.45}, "neighbours": {"Rb1": "6 Sb (2 at 3.66, 2 at 3.76 and 2 at 3.86 Å), 4 Rb (1 at 3.79, 1 at 4.50 and 2 at 4.66 Å) and 4 In (2 at 3.80, 1 at 4.17 and 1 at 4.24 Å) [1 more Sb at 4.37 Å]", "Rb2": "6 Sb (5 at 3.45 to 3.79 and 1 at 4.25 Å), 2 In at 3.93 Å and 6 Rb at 4.40 to 4.66 Å", "In": "4 Sb (1 at 2.91, 1 at 2.93 and 2 at 2.99 Å), 6 Rb at 3.80 to 4.24 Å and 2 In at 3.99 Å", "Sb1": "3 In (1 at 2.91 and 2 at 2.99 Å) and 5 Rb (1 at 3.45, 2 at 3.76 and 2 at 3.86 Å) [1 more Rb at 4.37 Å]", "Sb2": "1 Sb at 2.91 Å, 1 In at 2.93 Å (Sb–Sb–In 114°) and 7 Rb (6 at 3.53 to 3.79 and 1 at 4.25 Å)"}, "lowest_mixture_of_other_formulas": [{"formula": "RbInSb", "space_group": "C2/m", "share_of_atoms": 0.6, "formation_energy_eV_per_atom": -0.509, "structure_is_from": "OQMD"}, {"formula": "RbSb", "space_group": "P2_1/c", "share_of_atoms": 0.4, "formation_energy_eV_per_atom": -0.569, "structure_is_from": "the Materials Project"}], "energy_above_that_mixture_meV_per_atom": 45}, "structure": {"cell": {"a": 14.138, "b": 5.036, "c": 11.996, "beta": 119.12}, "sites": [["Rb", "4i", 0.0096, 0, 0.1632], ["Rb", "4i", 0.18, 0, 0.5921], ["In", "4i", 0.3024, 0, 0.1472], ["Sb", "4i", 0.3282, 0, 0.9208], ["Sb", "4i", 0.49, 0, 0.6153]], "relaxed_in": "r²SCAN+rVV10", "before_relaxation": {"source": "a calculated one from the Alexandria database", "space_group": "C2/m", "cell": {"a": 14.861, "b": 5.084, "c": 12.284, "beta": 120.3}, "sites": [["Rb", "4i", 0.0109, 0, 0.1667], ["Rb", "4i", 0.1742, 0, 0.593], ["In", "4i", 0.2982, 0, 0.142], ["Sb", "4i", 0.3298, 0, 0.9223], ["Sb", "4i", 0.4945, 0, 0.6158]]}}, "notes_on_the_results": {"notes": ["The states at the Fermi level are averaged over about 0.1 eV. Its bands overlap so little that this average may be what gives it most of them, so they and the Sommerfeld coefficient are only rough.", "No moments survive from a start with parallel spins.", "It has no gap, as the valence and conduction bands overlap, by at least 0.08 eV.", "With spin–orbit coupling it has no gap, as the valence and conduction bands touch. Without it there is none, as they overlap by at least 0.08 eV."], "on_the_method": {"known_error": "On compounds with a large volume per atom in our tests, it missed measured formation enthalpies by 0.06 eV per atom and volumes by 1.7% on average. Its competing phases and elements may have used any of our builds. Put on one zero, their energies agreed within 0.13 meV per atom in nine of ten, but about one magnetic run in fifty ended in another state."}}, "run_times": {"relaxation_and_ground_state": ["The learned potential PET-MAD, first guess at the structure, which DFT may not use (10 atoms): 18 s on 4 vCPUs (AMD EPYC).", "r²SCAN+rVV10 single point (10 atoms, 30 k-points, spin-polarised): 13 s on 4 vCPUs (AMD EPYC).", "r²SCAN+rVV10 single point, 2 runs (10 atoms, 108 k-points, light settings): 5 s and 8 s (spin-polarised) on 16 vCPUs (Intel Xeon).", "r²SCAN+rVV10 relaxation, 2 runs (10 atoms): 11 s (108 k-points, 8 steps) and 18 s (240 k-points, 2 steps) on 16 vCPUs.", "r²SCAN+rVV10 single point with band energies, 3 runs (10 atoms, 135 k-points): from 5 s (bands at 37 k-points) to 21 s (bands at 218 k-points) on 16 vCPUs, summing to 36 s.", "r²SCAN+rVV10 single point with density of states (10 atoms, 60 k-points, 480-point k-mesh for the density of states): 44 s on 16 vCPUs (Intel Xeon).", "r²SCAN+rVV10+SOC single point with density of states (10 atoms, 60 k-points, 480-point k-mesh for the density of states): 30 s on 16 vCPUs (AMD EPYC).", "r²SCAN+rVV10+SOC single point with band energies (10 atoms, 60 k-points, bands at 13 k-points): 16 s on 16 vCPUs (Intel Xeon).", "Together these used 47 vCPU-minutes."]}}